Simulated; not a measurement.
{"formula": "Rb2Mg2BiSb", "space_group": "P4mm", "property": "relaxed structure and formation energy", "method": {"name": "r²SCAN+rVV10", "program": "our DFT code"}, "notes": ["A learned potential took the relaxation's first steps, and DFT finished it. No distortion of lower symmetry was looked for, except any that an order of spins or orbitals brings, so the crystal may be unstable against one.", "The values with spin–orbit coupling rest on a further run, with no atom moved. All the others leave it out. In our tests on six compounds, our DFT code and VASP differed by 0.01 eV per atom on average in the coupling's effect on the formation energy.", "The hull is built from a list of measured and predicted phases of these elements, in the same method. Most of those were relaxed by a learned potential and then loosely by DFT, which in a few left the potential's cell as it was.", "Without spin–orbit coupling, which lowers free atoms of Tl, Pb, Bi and Po, the cohesive energy is too high.", "A label such as Rb1 counts that element's sites, in the structure's order.", "Our list of phases has no other structure of this formula, so none was compared.", "Without spin–orbit coupling, the gap in r²SCAN+rVV10 of a compound of Pb, Bi or Po can be far wider than the real one, as it is in PbTe and Bi₂Te₃.", "With spin–orbit coupling a gap in r²SCAN+rVV10 is usually too narrow, so it needn't be nearer the real one than the gap without."], "values": {"formation_energy_eV_per_atom": -0.675, "energy_above_hull_meV_per_atom": 1, "cohesive_energy_eV_per_atom": 2.45, "band_gap_eV": 1.26, "gap_is_direct": false, "least_direct_gap_eV": 1.32, "density_g_per_cm3": 4.44, "volume_Å3_per_atom": 34.29, "magnetic_order": "none", "formation_energy_with_spin_orbit_eV_per_atom": -0.663, "band_gap_with_spin_orbit_eV": 0.86, "least_direct_gap_with_spin_orbit_eV": 0.92, "dimensions_of_bonding": 3, "is_polar": true, "nearest_neighbours_Å": {"Mg–Sb": 2.93, "Mg–Bi": 2.98, "Rb–Bi": 3.73, "Rb–Sb": 3.73}, "neighbours": {"Rb1": "4 Sb at 3.73 Å, 4 Mg at 3.86 Å, 1 Bi at 3.88 Å and 4 Rb at 4.28 Å", "Rb2": "4 Bi at 3.73 Å, 1 Sb at 3.88 Å, 4 Mg at 3.92 Å and 4 Rb at 4.28 Å", "Mg": "2 Sb at 2.93 Å, 2 Bi at 2.98 Å, 4 Mg at 3.47 Å and 4 Rb (2 at 3.86 and 2 at 3.92 Å)", "Bi": "4 Mg at 2.98 Å and 5 Rb (4 at 3.73 and 1 at 3.88 Å)", "Sb": "4 Mg at 2.93 Å and 5 Rb (4 at 3.73 and 1 at 3.88 Å)"}, "lowest_mixture_of_other_formulas": [{"formula": "RbMgBi", "space_group": "P4/nmm", "share_of_atoms": 0.5, "formation_energy_eV_per_atom": -0.618, "structure_is_by_analogy": true}, {"formula": "RbMgSb", "space_group": "P4/nmm", "share_of_atoms": 0.5, "formation_energy_eV_per_atom": -0.735, "structure_is_by_analogy": true}], "energy_above_that_mixture_meV_per_atom": 1}, "structure": {"cell": {"a": 4.907, "c": 8.547}, "sites": [["Rb", "1a", 0, 0, 0], ["Rb", "1b", 0.5, 0.5, 0.2933], ["Mg", "2c", 0.5, 0, 0.6514], ["Bi", "1a", 0, 0, 0.4536], ["Sb", "1b", 0.5, 0.5, 0.8398]], "relaxed_in": "r²SCAN+rVV10", "before_relaxation": {"source": "a calculated one from the Open Quantum Materials Database", "space_group": "P4mm", "cell": {"a": 4.949, "c": 8.719}, "sites": [["Rb", "1a", 0, 0, 0], ["Rb", "1b", 0.5, 0.5, 0.3053], ["Mg", "2c", 0.5, 0, 0.6567], ["Bi", "1a", 0, 0, 0.4584], ["Sb", "1b", 0.5, 0.5, 0.8442]]}}, "notes_on_the_results": {"notes": ["The formation energy is relative to bcc Rb, hcp Mg, rhombohedral Bi and rhombohedral Sb.", "No moments survive from a start with parallel spins.", "The band gap is indirect, from Z to Γ. The least direct gap lies at Γ."], "on_the_method": {"known_error": "On compounds with a large volume per atom in our tests, it missed measured formation enthalpies by 0.06 eV per atom and volumes by 1.7% on average. Its competing phases and elements may have used any of our builds. Put on one zero, their energies agreed within 0.13 meV per atom in nine of ten, but about one magnetic run in fifty ended in another state."}}, "run_times": {"relaxation_and_ground_state": ["The learned potential PET-MAD, first guess at the structure, which DFT may not use (6 atoms): 12 s on 4 vCPUs (AMD EPYC).", "Our DFT code, r²SCAN+rVV10 single point, 3 runs (6 atoms): from 11 s (36 k-points) to 21 s (192 k-points) on 4 vCPUs (Intel Xeon), summing to 51 s.", "Our DFT code, r²SCAN+rVV10 relaxation (6 atoms, 75 k-points, 5 steps): 14 s on 4 vCPUs (Intel Xeon).", "Our DFT code, r²SCAN+rVV10 single point with band energies, 2 runs (6 atoms, 75 k-points): 12 s (bands at 19 k-points) and 25 s (bands at 59 k-points) on 4 vCPUs (Intel Xeon).", "Our DFT code, r²SCAN+rVV10+SOC single point with band energies (6 atoms, 36 k-points, bands at 12 k-points): 25 s on 4 vCPUs (Intel Xeon).", "Our DFT code, r²SCAN+rVV10+SOC single point with band energies (6 atoms, 36 k-points, with a search for the band edges over many further k-points): 9 s on 16 vCPUs (Intel Xeon).", "Together these used 12 vCPU-minutes."]}}